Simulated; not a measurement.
{"formula": "CsDyMo2O8", "space_group": "P2/c", "property": "large polarons", "method": {"name": "r²SCAN, by Fröhlich's model and Feynman's solution of it, from the band masses, the Born charges and the vibrations at Γ", "program": "our DFT code", "known_error": "In our tests on six simple semiconductors and halides, the electrons' coupling lay within 20% of the value that follows from measurements in five (listed by Devreese, arXiv:cond-mat/0004497) and was half of it in CuCl (whose measured phonon we took from memory), and holes, edges of d or f bands and compounds of Pb, Bi or Po weren't tested; none of those tests used our PAW files with 4f in the core."}, "notes": ["With 4f held in the core, the band edges are those of the other electrons, and the real crystal may have a 4f level between them.", "Masses are in electron masses, at the polar phonons' energy from each band edge, and α is the Fröhlich coupling. The model leaves out short-range forces, which can trap a carrier whatever its α.", "Here k is in the reciprocal vectors of the cell that is given.", "The remaining notes are on the crystal's structure and ground state.", "Dy is calculated as trivalent, with its 4f electrons held in the core, so their moment and levels are left out. Its PAW file is pslibrary's, regenerated with an added f projector that was set by agreement with VASP.", "The gap in r²SCAN is usually too narrow, but the 4f levels that are left out, above all Pr's and Tb's, can really lie inside a wide gap, and make the real one narrower still."], "structure": {"cell": {"a": 9.664, "b": 5.029, "c": 7.977, "beta": 93.07}, "sites": [["Cs", "2e", 0, 0.062, 0.25], ["Dy", "2f", 0.5, 0.9987, 0.25], ["Mo", "4g", 0.3066, 0.479, 0.4871], ["O", "4g", 0.1423, 0.3879, 0.9741], ["O", "4g", 0.3162, 0.2596, 0.3132], ["O", "4g", 0.3161, 0.2635, 0.6639], ["O", "4g", 0.4343, 0.2494, 0.9958]], "relaxed_in": "r²SCAN", "starting_structure": "a calculated one from the Materials Project"}, "values": {"electron_frohlich_coupling": 7.23, "electron_polaron_binding_meV": null, "electron_polaron_mass_m_e": null, "hole_frohlich_coupling": 7.73, "hole_polaron_binding_meV": null, "hole_polaron_mass_m_e": null, "mean_longitudinal_polar_phonon_meV": 38}, "ground_state": {"method": "r²SCAN", "program": "our DFT code", "energy_above_hull_meV_per_atom": 0, "magnetic_order_without_4f_moments": "none"}, "notes_on_the_results": {"notes": ["ε∞ is 3.45 and ε₀ is 10.4, and 1/ε∞ − 1/ε₀, as a mean over directions, is 0.193. The longitudinal polar modes that screen most lie between 10 and 116 meV. One mean stands for them only roughly.", "Electrons, at the zone-boundary point k = (0.5, 0, 0): the conductivity mass is 2.9, and α uses ⟨√m⟩² = 3.2. Summed over the polar modes, α is 7.23, and with a mean phonon of 37 meV the length √(ħ/2mω) is 5.7 Å. The polaron is bound by 316 meV, and its mass is 68. With the band's anisotropy, the coupling adds to the polaron's mass, to first order, as α = 8.31 would in a round band. By direction and band, the masses run from about 2.1 to 14 or more, so one mass stands for them only roughly. The polaron's binding and mass count as no value, since so strongly coupled a carrier may well trap itself and hop, which a large polaron's model doesn't describe. Another valley at a point near k = (0.03, 0.45, −0.3), 0.11 eV further from the gap, is left out. At Γ the conduction bands are within 0.04 eV of this edge, which a parabola with that conductivity mass wouldn't be, so the electrons' values are rough.", "Holes, at Γ: the conductivity mass is 3.7, and α uses ⟨√m⟩² = 3.6, over 3 bands. Summed over the polar modes, α is 7.73, and with a mean phonon of 37 meV the length √(ħ/2mω) is 5.3 Å. The polaron is bound by 344 meV, and its mass is 170. With the band's anisotropy, the coupling adds to the polaron's mass, to first order, as α = 10.00 would in a round band. The bands' mixing, which is left out, would make the polaron heavier. By direction and band, the masses run from about 0.88 to 42 or more, so one mass stands for them only roughly. The polaron's binding and mass count as no value, since so strongly coupled a carrier may well trap itself and hop, which a large polaron's model doesn't describe.", "Each band within 0.12 eV of an edge is calculated out to 0.4 Å⁻¹ from it, and interpolated smoothly between the calculated directions. The conductivity mass is from the carriers' mean squared speed in those bands, by Boltzmann's weights. Their kT is set to two fifths of the phonons' energy, so that a parabolic band's current would be carried at that energy.", "For the coupling and the range of masses, a band is taken as a parabola in each direction, which understates α and the polaron's mass where it flattens further out. Where it doesn't reach the phonons' energy, the parabola is fitted where it comes nearest to that, and is rough. In the coupling, a split-off band counts by its Boltzmann factor at 300 K, or is left out if it's over 0.04 eV away and flat in some direction. A polaron's mass is the conductivity mass times the factor that Feynman's whole solution gives for the ellipsoid that best fits its band."]}, "run_times": {"this_property": ["Our DFT code, r²SCAN DFPT Γ-point phonons, permittivity and Born charges with their ground state (24 atoms, 32 k-points): 16 min on 16 vCPUs (AMD EPYC).", "Our DFT code, r²SCAN single point with band energies, 4 runs (24 atoms, 32 k-points): from 8 s (bands at 15 k-points) to 24 s (bands at 105 k-points) on 16 vCPUs (AMD EPYC), summing to 61 s.", "Our DFT code, r²SCAN single point with band energies (24 atoms, 32 k-points, bands at 10 k-points): 12 s on 4 vCPUs (AMD EPYC).", "Together these used 4.6 vCPU-hours."]}}